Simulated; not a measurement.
{"formula": "Ca4LaO(BO3)3", "space_group": "Cm", "property": "Pockels effect", "method": {"name": "r²SCAN perturbation theory for χ⁽²⁾, the Raman tensors, the Born charges and the vibrations at Γ, in a clamped cell at 0 K and at low optical frequency", "program": "The DFT code, with our own scripts for combining those by Veithen, Gonze and Ghosez's formula", "known_error": "In our tests on ten bulk crystals with gaps over 1.5 eV in r²SCAN, a main entry was typically 16% from the measured one and 0.6 to 1.3 times it, but three or four times off against films of AlN and GaN, and other entries were rougher."}, "notes": ["r is in Voigt's notation, with x along a, y along b and z normal to both. Symmetry gives the entries that aren't listed, and all change sign in the inverted crystal.", "Each largest value is over all polarisations of the light and directions of the field. The field's sense, which isn't given, is the one that makes r positive, and its parts' signs follow that.", "A field E changes the refractive index n by −n³rE/2.", "The electrons' and the ions' parts are given for the six largest entries only.", "The remaining notes are on the crystal's structure and ground state.", "The gap in r²SCAN is typically 20 to 30% too narrow, by our tests."], "values": {"largest_r_pm_per_V": 2.46, "largest_n3r_pm_per_V": 13.2, "largest_n3r_over_the_permittivity_along_the_field_pm_per_V": 1.26, "of_the_largest_r": {"light_polarised": "at θ = 34° from z and φ = 0° from x", "field": "at θ = 30° from z and φ = 0° from x", "electrons_part_pm_per_V": 0.83, "ions_part_pm_per_V": 1.63, "clamped_permittivity_along_the_field": 10.6, "vibrations_that_give_most": [{"frequency_cm-1": 345, "part_pm_per_V": 0.84, "kinetic_energy": "96% on O"}, {"frequency_cm-1": 109, "part_pm_per_V": 0.41, "kinetic_energy": "55% on Ca and 40% on O"}]}, "r_pm_per_V": {"r42": -2.15, "r33": 1.3, "r21": -1.21, "r31": 1.19, "r53": 1.13, "r11": 0.74, "r23": -0.66, "r13": 0.56, "r62": -0.56, "r51": 0.2}, "electrons_parts_pm_per_V": {"r42": -0.49, "r33": 0.33, "r21": -0.72, "r31": 0.47, "r53": 0.45, "r11": 0.01}, "ions_parts_pm_per_V": {"r42": -1.65, "r33": 0.98, "r21": -0.49, "r31": 0.72, "r53": 0.68, "r11": 0.73}, "refractive_indices_for_light_polarised": {"at θ = 26° from z and φ = 180° from x": 1.728, "along b": 1.75, "at θ = 64° from z and φ = 0° from x": 1.762}}, "structure": {"cell": {"a": 8.147, "b": 16.047, "c": 3.628, "beta": 101.4}, "sites": [["Ca", "4b", 0, 0.1144, 0], ["Ca", "4b", 0.1287, 0.3186, 0.3381], ["La", "2a", 0.3532, 0, 0.6652], ["B", "2a", 0.7412, 0, 0.3764], ["B", "4b", 0.3128, 0.1958, 0.7578], ["O", "2a", 0.1734, 0, 0.0818], ["O", "2a", 0.5683, 0, 0.279], ["O", "4b", 0.1601, 0.1687, 0.5588], ["O", "4b", 0.322, 0.2707, 0.9453], ["O", "4b", 0.326, 0.4252, 0.4247], ["O", "4b", 0.4554, 0.1485, 0.7631]], "relaxed_in": "r²SCAN", "starting_structure": "a measured one from the Crystallography Open Database"}, "ground_state": {"method": "r²SCAN", "program": "dft", "energy_above_hull_meV_per_atom": 1, "magnetic_order": "none"}, "notes_on_the_results": {"notes": ["The electrons' response keeps r²SCAN's own gap, which is about 5.0 eV on its k-mesh, though a mesh can miss the band edges. The cell is clamped, as above its acoustic resonances, so the part that a piezoelectric strain adds is left out.", "The product n³r is largest for about the same light and field as r.", "The ratio of n³r to the clamped permittivity along the field is largest for about the same light and field as r."]}, "run_times": {"this_property": ["r²SCAN DFPT Raman tensors and χ⁽²⁾ with their ground state (18 atoms, 20 k-points, 54-point k-mesh for the density and further k-points of its own for the field's response): 89 s on 16 vCPUs (AMD EPYC).", "r²SCAN DFPT Γ-point phonons, permittivity and Born charges with their ground state (18 atoms, 48 k-points, further k-points of its own for the field's response): 48 s on 16 vCPUs (AMD EPYC).", "Together these used 37 vCPU-minutes."]}}